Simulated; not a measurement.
{"formula": "ZrPt9Sb2", "space_group": "P4/mmm", "property": "Bader charges", "method": {"name": "r²SCAN, with Bader's analysis of the density", "program": "our DFT code", "known_error": "In our tests on over 100 crystals, our DFT code's and VASP's mean charges of an element differed by 0.01 e in the median, and by about 0.3 e at most, in perchlorates, where our DFT code's match a calculation with all the electrons."}, "notes": ["Sites are numbered by element in the order of the structure's list, and are given only where an element's atoms differ by 0.05 e or more.", "A Bader charge is not an oxidation state: in a salt it's usually smaller, and in an alloy it also counts how the atoms share the space.", "Our own script averages the atoms' charges, and gives any maximum of the density on a bond between two like atoms of a non-metal or metalloid to those atoms.", "Electrons between the atoms, as in an electride, count as an atom's unless the density has a maximum there.", "The values leave out spin–orbit coupling."], "structure": {"cell": {"a": 3.957, "c": 12.891}, "sites": [["Zr", "1a", 0, 0, 0], ["Pt", "1c", 0.5, 0.5, 0], ["Pt", "2e", 0, 0.5, 0.5], ["Pt", "2h", 0.5, 0.5, 0.3087], ["Pt", "4i", 0, 0.5, 0.1542], ["Sb", "2g", 0, 0, 0.3451]], "relaxed_in": "r²SCAN", "starting_structure": "a calculated one from the Alexandria database"}, "values": {"mean_charges_e": {"Zr": 1.98, "Pt": -0.42, "Sb": 0.89}, "charges_of_unlike_sites_e": {"Pt1": -0.56, "Pt2": -0.42, "Pt3": -0.39, "Pt4": -0.4}, "mean_basin_volumes_Å3": {"Zr": 11.0, "Pt": 17.5, "Sb": 16.5}}, "ground_state": {"method": "r²SCAN", "program": "our DFT code", "energy_above_hull_meV_per_atom": 102, "magnetic_order": "none"}, "run_times": {"this_property": ["Our DFT code, r²SCAN single point with Bader charges (12 atoms, 486 k-points): 25 s on 4 vCPUs (AMD EPYC)."]}}